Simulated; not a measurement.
{"formula": "K2CO3", "space_group": "P2_1/c", "property": "infrared spectrum", "method": {"name": "r²SCAN, from the harmonic vibrations at Γ and the Born charges", "program": "dft", "known_error": "In our tests of r²SCAN on 200 measured infrared and Raman lines of 41 crystals, half of the frequencies were within 1.6% and nine in ten within 7%, soft ones worst, but no intensity was compared with a measurement."}, "notes": ["By symmetry, the optical modes are 18Ag + 18Bg, seen in Raman spectra alone; and 17Au + 16Bu, seen in infrared spectra alone.", "Only a few kinds of bond are examined in naming a mode's motion, so it may also stretch others.", "The lines are at their harmonic, transverse frequencies. Stability away from Γ wasn't calculated. Intensities are areas, averaged over directions and for a mole of the formula as it's written. A relative one has the largest as 100, and is null where symmetry forbids the line. Brackets give the direction of the field that is absorbed. Only the main shares of the kinetic energy are given.", "The remaining notes are on the crystal's structure and ground state.", "The gap in r²SCAN is typically 20 to 30% too narrow, by our tests."], "structure": {"cell": {"a": 5.636, "b": 9.784, "c": 6.839, "beta": 99.38}, "sites": [["K", "4e", 0.2362, 0.2358, 0.4698], ["K", "4e", 0.2595, 0.5824, 0.2955], ["C", "4e", 0.2524, 0.5829, 0.7483], ["O", "4e", 0.0854, 0.6377, 0.8307], ["O", "4e", 0.235, 0.0431, 0.1905], ["O", "4e", 0.4375, 0.6536, 0.7201]], "relaxed_in": "r²SCAN", "starting_structure": "a measured one from the Crystallography Open Database"}, "values": {"infrared_active_lines": 33, "strongest_line_cm-1": 1411, "its_intensity_km_per_mol": 1286, "total_intensity_km_per_mol": 3087, "highest_polar_longitudinal_frequency_cm-1": 1514, "lines": [{"frequency_cm-1": 61, "symmetry": "Ag", "relative_intensity": null, "raman_active": true, "kinetic_energy": "O 49%, K 46%"}, {"frequency_cm-1": 73, "symmetry": "Ag", "relative_intensity": null, "raman_active": true, "kinetic_energy": "K 83%, O 16%"}, {"frequency_cm-1": 77, "symmetry": "Au (∥ b)", "relative_intensity": 0, "raman_active": false, "kinetic_energy": "K 88%"}, {"frequency_cm-1": 78, "symmetry": "Bu (⊥ b)", "relative_intensity": 0, "raman_active": false, "kinetic_energy": "O 51%, K 48%"}, {"frequency_cm-1": 82, "symmetry": "Bg", "relative_intensity": null, "raman_active": true, "kinetic_energy": "K 62%, O 38%"}, {"frequency_cm-1": 94, "symmetry": "Ag", "relative_intensity": null, "raman_active": true, "kinetic_energy": "K 56%, O 39%"}, {"frequency_cm-1": 95, "symmetry": "Au (∥ b)", "relative_intensity": 0, "raman_active": false, "kinetic_energy": "K 51%, O 47%"}, {"frequency_cm-1": 96, "symmetry": "Bg", "relative_intensity": null, "raman_active": true, "kinetic_energy": "K 94%"}, {"frequency_cm-1": 99, "symmetry": "Bu (⊥ b)", "relative_intensity": 3, "raman_active": false, "kinetic_energy": "K 81%, O 16%"}, {"frequency_cm-1": 104, "symmetry": "Au (∥ b)", "relative_intensity": 0, "raman_active": false, "kinetic_energy": "K 61%, O 34%"}, {"frequency_cm-1": 104, "symmetry": "Ag", "relative_intensity": null, "raman_active": true, "kinetic_energy": "K 56%, O 35%"}, {"frequency_cm-1": 108, "symmetry": "Bg", "relative_intensity": null, "raman_active": true, "kinetic_energy": "K 54%, O 38%"}, {"frequency_cm-1": 115, "symmetry": "Ag", "relative_intensity": null, "raman_active": true, "kinetic_energy": "K 77%, O 18%"}, {"frequency_cm-1": 118, "symmetry": "Bu (⊥ b)", "relative_intensity": 0, "raman_active": false, "kinetic_energy": "O 83%, K 16%", "motion": "turns CO₃ groups"}, {"frequency_cm-1": 120, "symmetry": "Ag", "relative_intensity": null, "raman_active": true, "kinetic_energy": "K 54%, O 39%"}, {"frequency_cm-1": 121, "symmetry": "Bg", "relative_intensity": null, "raman_active": true, "kinetic_energy": "O 58%, K 41%"}, {"frequency_cm-1": 130, "symmetry": "Bg", "relative_intensity": null, "raman_active": true, "kinetic_energy": "K 53%, O 46%"}, {"frequency_cm-1": 132, "symmetry": "Au (∥ b)", "relative_intensity": 1, "raman_active": false, "kinetic_energy": "O 72%, K 22%"}, {"frequency_cm-1": 134, "symmetry": "Au (∥ b)", "relative_intensity": 0, "raman_active": false, "kinetic_energy": "O 59%, K 29%", "motion": "shifts CO₃ groups"}, {"frequency_cm-1": 140, "symmetry": "Bu (⊥ b)", "relative_intensity": 0, "raman_active": false, "kinetic_energy": "K 81%, O 19%"}, {"frequency_cm-1": 141, "symmetry": "Ag", "relative_intensity": null, "raman_active": true, "kinetic_energy": "O 65%, K 34%", "motion": "turns CO₃ groups"}, {"frequency_cm-1": 142, "symmetry": "Bg", "relative_intensity": null, "raman_active": true, "kinetic_energy": "O 54%, K 42%"}, {"frequency_cm-1": 145, "symmetry": "Bg", "relative_intensity": null, "raman_active": true, "kinetic_energy": "O 65%, K 25%"}, {"frequency_cm-1": 145, "symmetry": "Bu (⊥ b)", "relative_intensity": 2, "raman_active": false, "kinetic_energy": "O 61%, K 37%"}, {"frequency_cm-1": 148, "symmetry": "Au (∥ b)", "relative_intensity": 0, "raman_active": false, "kinetic_energy": "K 61%, O 37%"}, {"frequency_cm-1": 151, "symmetry": "Ag", "relative_intensity": null, "raman_active": true, "kinetic_energy": "O 74%, K 22%", "motion": "turns CO₃ groups"}, {"frequency_cm-1": 154, "symmetry": "Bu (⊥ b)", "relative_intensity": 2, "raman_active": false, "kinetic_energy": "K 75%, O 22%"}, {"frequency_cm-1": 156, "symmetry": "Ag", "relative_intensity": null, "raman_active": true, "kinetic_energy": "O 60%, K 33%"}, {"frequency_cm-1": 156, "symmetry": "Bg", "relative_intensity": null, "raman_active": true, "kinetic_energy": "K 52%, O 48%"}, {"frequency_cm-1": 163, "symmetry": "Au (∥ b)", "relative_intensity": 2, "raman_active": false, "kinetic_energy": "O 68%, K 27%"}, {"frequency_cm-1": 169, "symmetry": "Bu (⊥ b)", "relative_intensity": 0, "raman_active": false, "kinetic_energy": "O 55%, K 44%"}, {"frequency_cm-1": 172, "symmetry": "Bg", "relative_intensity": null, "raman_active": true, "kinetic_energy": "O 48%, K 44%"}, {"frequency_cm-1": 172, "symmetry": "Au (∥ b)", "relative_intensity": 1, "raman_active": false, "kinetic_energy": "O 52%, K 42%"}, {"frequency_cm-1": 175, "symmetry": "Ag", "relative_intensity": null, "raman_active": true, "kinetic_energy": "O 50%, K 43%"}, {"frequency_cm-1": 177, "symmetry": "Au (∥ b)", "relative_intensity": 3, "raman_active": false, "kinetic_energy": "O 58%, K 36%"}, {"frequency_cm-1": 178, "symmetry": "Bu (⊥ b)", "relative_intensity": 7, "raman_active": false, "kinetic_energy": "K 50%, O 45%"}, {"frequency_cm-1": 187, "symmetry": "Ag", "relative_intensity": null, "raman_active": true, "kinetic_energy": "O 59%, K 37%"}, {"frequency_cm-1": 187, "symmetry": "Bg", "relative_intensity": null, "raman_active": true, "kinetic_energy": "O 70%, C 18%", "motion": "shifts CO₃ groups"}, {"frequency_cm-1": 191, "symmetry": "Au (∥ b)", "relative_intensity": 4, "raman_active": false, "kinetic_energy": "O 63%, K 33%"}, {"frequency_cm-1": 191, "symmetry": "Bu (⊥ b)", "relative_intensity": 10, "raman_active": false, "kinetic_energy": "O 49%, K 40%", "motion": "shifts CO₃ groups"}, {"frequency_cm-1": 195, "symmetry": "Bu (⊥ b)", "relative_intensity": 2, "raman_active": false, "kinetic_energy": "O 71%", "motion": "shifts CO₃ groups"}, {"frequency_cm-1": 200, "symmetry": "Ag", "relative_intensity": null, "raman_active": true, "kinetic_energy": "K 58%, O 37%"}, {"frequency_cm-1": 201, "symmetry": "Au (∥ b)", "relative_intensity": 1, "raman_active": false, "kinetic_energy": "K 92%"}, {"frequency_cm-1": 202, "symmetry": "Bg", "relative_intensity": null, "raman_active": true, "kinetic_energy": "K 55%, O 42%"}, {"frequency_cm-1": 216, "symmetry": "Bg", "relative_intensity": null, "raman_active": true, "kinetic_energy": "K 65%, O 30%"}, {"frequency_cm-1": 682, "symmetry": "Au (∥ b)", "relative_intensity": 0, "raman_active": false, "kinetic_energy": "O 92%", "motion": "bends CO₃ groups"}, {"frequency_cm-1": 682, "symmetry": "Ag", "relative_intensity": null, "raman_active": true, "kinetic_energy": "O 92%", "motion": "bends CO₃ groups"}, {"frequency_cm-1": 685, "symmetry": "Bu (⊥ b)", "relative_intensity": 0, "raman_active": false, "kinetic_energy": "O 92%", "motion": "bends CO₃ groups"}, {"frequency_cm-1": 685, "symmetry": "Bg", "relative_intensity": null, "raman_active": true, "kinetic_energy": "O 92%", "motion": "bends CO₃ groups"}, {"frequency_cm-1": 691, "symmetry": "Bu (⊥ b)", "relative_intensity": 0, "raman_active": false, "kinetic_energy": "O 92%", "motion": "bends CO₃ groups"}, {"frequency_cm-1": 691, "symmetry": "Au (∥ b)", "relative_intensity": 0, "raman_active": false, "kinetic_energy": "O 92%", "motion": "bends CO₃ groups"}, {"frequency_cm-1": 692, "symmetry": "Ag", "relative_intensity": null, "raman_active": true, "kinetic_energy": "O 92%", "motion": "bends CO₃ groups"}, {"frequency_cm-1": 694, "symmetry": "Bg", "relative_intensity": null, "raman_active": true, "kinetic_energy": "O 92%", "motion": "bends CO₃ groups"}, {"frequency_cm-1": 869, "symmetry": "Bu (⊥ b)", "relative_intensity": 2, "raman_active": false, "kinetic_energy": "C 81%, O 19%", "motion": "bends CO₃ groups"}, {"frequency_cm-1": 869, "symmetry": "Au (∥ b)", "relative_intensity": 0, "raman_active": false, "kinetic_energy": "C 80%, O 20%", "motion": "bends CO₃ groups"}, {"frequency_cm-1": 871, "symmetry": "Ag", "relative_intensity": null, "raman_active": true, "kinetic_energy": "C 80%, O 20%", "motion": "bends CO₃ groups"}, {"frequency_cm-1": 872, "symmetry": "Bg", "relative_intensity": null, "raman_active": true, "kinetic_energy": "C 80%, O 20%", "motion": "bends CO₃ groups"}, {"frequency_cm-1": 1072, "symmetry": "Bu (⊥ b)", "relative_intensity": 0, "raman_active": false, "kinetic_energy": "O 100%", "motion": "stretches C–O symmetrically"}, {"frequency_cm-1": 1072, "symmetry": "Bg", "relative_intensity": null, "raman_active": true, "kinetic_energy": "O 100%", "motion": "stretches C–O symmetrically"}, {"frequency_cm-1": 1072, "symmetry": "Au (∥ b)", "relative_intensity": 0, "raman_active": false, "kinetic_energy": "O 100%", "motion": "stretches C–O symmetrically"}, {"frequency_cm-1": 1073, "symmetry": "Ag", "relative_intensity": null, "raman_active": true, "kinetic_energy": "O 100%", "motion": "stretches C–O symmetrically"}, {"frequency_cm-1": 1402, "symmetry": "Au (∥ b)", "relative_intensity": 79, "raman_active": false, "kinetic_energy": "C 73%, O 27%", "motion": "stretches C–O antisymmetrically"}, {"frequency_cm-1": 1408, "symmetry": "Ag", "relative_intensity": null, "raman_active": true, "kinetic_energy": "C 73%, O 27%", "motion": "stretches C–O antisymmetrically"}, {"frequency_cm-1": 1411, "symmetry": "Bu (⊥ b)", "relative_intensity": 100, "raman_active": false, "kinetic_energy": "C 73%, O 27%", "motion": "stretches C–O antisymmetrically"}, {"frequency_cm-1": 1416, "symmetry": "Au (∥ b)", "relative_intensity": 11, "raman_active": false, "kinetic_energy": "C 73%, O 27%", "motion": "stretches C–O antisymmetrically"}, {"frequency_cm-1": 1417, "symmetry": "Bg", "relative_intensity": null, "raman_active": true, "kinetic_energy": "C 73%, O 27%", "motion": "stretches C–O antisymmetrically"}, {"frequency_cm-1": 1422, "symmetry": "Ag", "relative_intensity": null, "raman_active": true, "kinetic_energy": "C 73%, O 27%", "motion": "stretches C–O antisymmetrically"}, {"frequency_cm-1": 1431, "symmetry": "Bg", "relative_intensity": null, "raman_active": true, "kinetic_energy": "C 73%, O 27%", "motion": "stretches C–O antisymmetrically"}, {"frequency_cm-1": 1493, "symmetry": "Bu (⊥ b)", "relative_intensity": 7, "raman_active": false, "kinetic_energy": "C 71%, O 29%", "motion": "stretches C–O antisymmetrically"}]}, "ground_state": {"method": "r²SCAN", "program": "dft", "energy_above_hull_meV_per_atom": 0, "magnetic_order": "none"}, "notes_on_the_results": {"notes": ["The Born charges, as means over directions and each element's atoms, are 1.19 for K, 2.01 for C and −1.46 for O. A line's dipole needn't follow from the mean Born charges, since their principal values run from 0.11 to 3.01 for C and from −2.47 to −0.81 for O."]}, "run_times": {"this_property": ["r²SCAN DFPT Γ-point phonons, permittivity and Born charges with their ground state (24 atoms, 24 k-points, further k-points of its own for the field's response): 64 s on 16 vCPUs (Intel Xeon)."]}}